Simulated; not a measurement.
{"formula": "C24H22CuN4O8", "space_group": "P-1", "property": "band gap", "method": {"name": "HSE06, without phonons or spin–orbit coupling", "program": "dft", "known_error": "In our tests on nine magnetic oxides of copper, HSE06's gap was always wider than the measured one, by 1.4 eV on average."}, "notes": ["Excitations within a partly filled d shell can absorb light far below this gap.", "Coordinates of k are in the reciprocal axes of the conventional cell.", "The remaining notes are on the crystal's structure and ground state.", "r²SCAN binds monovalent Cu in oxides too weakly against divalent Cu and the metal, by about 0.1 eV for each Cu atom in our test against measurement. So it makes Cu₂O unstable against CuO and Cu, though the real one is stable.", "r²SCAN+rVV10 can choose the wrong magnetic order, or give one to a crystal that really has none."], "caution": "The crystal's structure or ground state is in some doubt; see the notes after the results.", "structure": {"cell": {"a": 7.198, "b": 8.552, "c": 9.65, "alpha": 96.21, "beta": 93.51, "gamma": 107.32}, "sites": [["N", "2i", 0.2642, 0.1012, 0.9519], ["N", "2i", 0.4583, 0.8852, 0.1338], ["H", "2i", 0.1249, 0.6736, 0.9495], ["H", "2i", 0.1306, 0.4305, 0.2927], ["H", "2i", 0.1614, 0.5897, 0.1044], ["H", "2i", 0.1734, 0.828, 0.3621], ["H", "2i", 0.2309, 0.5115, 0.9446], ["H", "2i", 0.2652, 0.0827, 0.5381], ["H", "2i", 0.2872, 0.9111, 0.7953], ["H", "2i", 0.3667, 0.3001, 0.7442], ["H", "2i", 0.3624, 0.586, 0.7204], ["H", "2i", 0.3683, 0.3296, 0.0915], ["H", "2i", 0.3567, 0.9212, 0.1881], ["Cu", "1a", 0, 0, 0], ["C", "2i", 0.1327, 0.1187, 0.2745], ["C", "2i", 0.1912, 0.2438, 0.4021], ["C", "2i", 0.1845, 0.403, 0.3913], ["C", "2i", 0.2243, 0.6232, 0.0076], ["C", "2i", 0.2579, 0.2063, 0.5296], ["C", "2i", 0.2478, 0.5262, 0.5054], ["C", "2i", 0.2477, 0.6975, 0.4932], ["C", "2i", 0.3165, 0.3287, 0.6447], ["C", "2i", 0.3136, 0.4883, 0.6326], ["C", "2i", 0.3531, 0.0257, 0.8629], ["C", "2i", 0.4035, 0.2449, 0.0143], ["C", "2i", 0.4216, 0.7452, 0.0384], ["O", "2i", 0.0543, 0.1613, 0.1686], ["O", "2i", 0.1643, 0.9819, 0.2721], ["O", "2i", 0.174, 0.7129, 0.3677], ["O", "2i", 0.3088, 0.812, 0.5877]], "relaxed_in": "r²SCAN+rVV10", "starting_structure": "a measured one from the Crystallography Open Database"}, "values": {"band_gap_eV": 3.93, "gap_type": "direct", "valence_top_at": "Γ", "conduction_bottom_at": "Γ", "least_direct_gap_eV": 3.93, "sizes_of_the_largest_moments_within_atomic_spheres_μB": {"Cu": 0.72}}, "ground_state": {"method": "r²SCAN+rVV10", "program": "dft", "energy_above_hull_meV_per_atom": 179, "band_gap_eV": 1.93, "magnetic_order": "ferromagnetic", "kind_of_order_is_decided_in_this_method": false}, "notes_on_the_results": {"notes": ["Both edges belong to the minority spin.", "The valence bands are as high at the zone-boundary point k = (0, 0, 0.5), to within 0.01 eV.", "The remaining notes are on the crystal's structure and ground state.", "The magnetic order is undecided, since the lowest states are too close to rank with confidence. The spins lie 7.2 Å or more apart and hardly couple, so they would be paramagnetic at all but the lowest temperatures."]}, "run_times": {"this_property": ["HSE06 single point with band energies (59 atoms, 18 k-points, bands at 6 k-points, spin-polarised): 61 s on 32 vCPUs (Intel Xeon)."]}}